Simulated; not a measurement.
{"formula": "C8H10", "space_group": "P2_1/c", "property": "band gap under pressure", "method": {"name": "r²SCAN+rVV10, from cells of slightly less and more volume with the shape and atoms relaxed, at 0 K", "program": "dft", "known_error": "In our tests of r²SCAN on nine mostly stiff crystals without moments, the gap's dE/d ln V was on average 1.0 eV from the measured one and its dE/dP 7 meV per GPa, though a soft crystal's error per GPa can be many times that."}, "notes": ["Its molecules, chains or layers are only weakly bound to one another, so the modulus, and any slope per GPa, is rough.", "The remaining notes are on the crystal's structure and ground state.", "In a crystal of molecules, the gap in r²SCAN+rVV10 was typically 35 to 45% narrower than by G₀W₀ in our tests."], "structure": {"cell": {"a": 5.417, "b": 14.311, "c": 8.666, "beta": 115.91}, "sites": [["C", "4e", 0.012, 0.1162, 0.4154], ["C", "4e", 0.0401, 0.1786, 0.165], ["C", "4e", 0.1549, 0.1654, 0.3416], ["C", "4e", 0.1855, 0.5955, 0.7112], ["C", "4e", 0.2204, 0.6436, 0.4412], ["C", "4e", 0.2481, 0.5817, 0.1885], ["C", "4e", 0.3396, 0.6537, 0.6332], ["C", "4e", 0.3632, 0.5959, 0.3649], ["H", "4e", 0.0252, 0.1205, 0.8341], ["H", "4e", 0.1007, 0.1055, 0.5528], ["H", "4e", 0.1543, 0.2162, 0.1085], ["H", "4e", 0.1769, 0.5217, 0.6768], ["H", "4e", 0.2835, 0.6011, 0.851], ["H", "4e", 0.3346, 0.7271, 0.6676], ["H", "4e", 0.363, 0.5442, 0.1323], ["H", "4e", 0.3569, 0.1937, 0.4219], ["H", "4e", 0.4331, 0.069, 0.0551], ["H", "4e", 0.4448, 0.1324, 0.8111]], "relaxed_in": "r²SCAN+rVV10", "starting_structure": "a measured one from the Crystallography Open Database"}, "values": {"gap_slope_with_pressure_meV_per_GPa": -164, "gap_slope_with_log_volume_eV": 1.59, "least_direct_gap_slope_with_log_volume_eV": 1.62, "hydrostatic_bulk_modulus_GPa": 9.7}, "ground_state": {"method": "r²SCAN+rVV10", "program": "dft", "energy_above_hull_meV_per_atom": 100, "band_gap_eV": 4.47, "magnetic_order": "none"}, "notes_on_the_results": {"notes": ["With 2% less and more volume (steps of 0.02 in ln V), and the shape and atoms relaxed, the pressure changes by +0.21 and −0.18 GPa, which is a bulk modulus of 9.7 GPa. Each 1% of volume changes a by 0.33%, b by 0.43% and c by 0.21%, and the angles too.", "The r²SCAN+rVV10 gap changes by −32 meV when squeezed and by +32 meV when stretched, so dE/d ln V is 1.59 eV and dE/dP is −163.8 meV per GPa.", "The least direct gap changes by −33 meV when squeezed and by +32 meV when stretched, so its dE/d ln V is 1.62 eV and its dE/dP is −166.5 meV per GPa.", "The remaining notes are on the crystal's structure and ground state.", "Its volume ends 9% smaller than in the measured structure from which it began. The calculation leaves out thermal and zero-point expansion."]}, "run_times": {"this_property": ["r²SCAN+rVV10 relaxation in a fixed cell, 9 runs (72 atoms, 72 k-points): from 32 s (1 step) to 3.0 min (9 steps) on 16 vCPUs (Intel Xeon), summing to 12 min.", "r²SCAN+rVV10 single point with band energies, 3 runs (72 atoms, 24 k-points, bands at 54 k-points): 22 to 33 s each on 16 vCPUs (Intel Xeon), summing to 84 s.", "Together these used 3.6 vCPU-hours."]}}